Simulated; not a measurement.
{"formula": "Cd2SnBr6", "space_group": "C2/m", "property": "electric field gradients and quadrupole couplings", "method": {"name": "r²SCAN+rVV10", "program": "dft", "known_error": "In our tests on 74 crystals, 83 quadrupole couplings of various elements lay typically 10% from the measured ones, and within 25% four times in five, though small ones can be far off."}, "notes": ["The gradients are for atoms at rest. Vzz is the tensor's principal value of largest size. A coupling is the size of eQVzz/h, for the isotope's tabulated quadrupole moment Q (Stone, IAEA, INDC(NDS)-0833, 2021). A site's number counts its element's sites in the structure's order.", "Spin–orbit coupling is left out, which can move the gradients at and beside Sn. In our tests it moved some heavy elements' by next to nothing, and Bi's in Bi₂Se₃ by over half.", "The remaining notes are on the crystal's structure and ground state.", "The gap of a halide in r²SCAN+rVV10 is typically 25 to 35% too narrow, by our tests."], "values": {"sites": {"Cd": {"Vzz_1e21_V_per_m2": 1.3, "asymmetry": 0.37}, "Sn": {"Vzz_1e21_V_per_m2": 2.51, "asymmetry": 0.61}, "Br1": {"Vzz_1e21_V_per_m2": -5.52, "asymmetry": 0.68, "Vzz_axis": "at 63° to its shortest bond (to Cd)", "isotope": "79Br", "quadrupole_coupling_size_MHz": 41.2, "highest_NQR_line_MHz": 22.1}, "Br2": {"Vzz_1e21_V_per_m2": -4.95, "asymmetry": 0.14, "Vzz_axis": "at 64° to its shortest bond (to Cd)", "isotope": "79Br", "quadrupole_coupling_size_MHz": 36.9, "highest_NQR_line_MHz": 18.5}, "Br3": {"Vzz_1e21_V_per_m2": 5.58, "asymmetry": 0.5, "Vzz_axis": "at 36° to its shortest bond (to Cd)", "isotope": "79Br", "quadrupole_coupling_size_MHz": 41.6, "highest_NQR_line_MHz": 21.7}}}, "structure": {"cell": {"a": 17.166, "b": 4.064, "c": 8.002, "beta": 99.55}, "sites": [["Cd", "4i", 0.3306, 0, 0.6593], ["Sn", "2a", 0, 0, 0], ["Br", "4i", 0.1753, 0, 0.1023], ["Br", "4i", 0.1672, 0, 0.5808], ["Br", "4i", 0.495, 0, 0.7282]], "relaxed_in": "r²SCAN+rVV10", "starting_structure": "a calculated one from the Alexandria database"}, "ground_state": {"method": "r²SCAN+rVV10", "program": "dft", "energy_above_hull_meV_per_atom": 26, "magnetic_order": "none"}, "notes_on_the_results": {"notes": ["By Löwdin's projections, Br1's p orbital along the axis of Vzz holds 1.85 electrons, and the two across it 1.83 each on average; Br2's p orbital along the axis of Vzz holds 1.89 electrons, and the two across it 1.86 each on average; Br3's p orbital along the axis of Vzz holds 1.80 electrons, and the two across it 1.81 each on average. These counts move charge from anions to cations, so they compare only between sites with like neighbours, and to about 0.03 electron. In our tests an imbalance of under 0.2 electron followed the gradient poorly."]}, "run_times": {"this_property": ["r²SCAN+rVV10 single point with electric field gradients (9 atoms, 162 k-points): 12 s on 16 vCPUs (Intel Xeon).", "r²SCAN+rVV10 single point (9 atoms, 162 k-points): 6 s on 16 vCPUs (AMD EPYC).", "Together these used 4.8 vCPU-minutes."]}}